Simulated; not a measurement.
{"material": "amorphous Ga₂O₃", "defect": "Si in place of Ga", "method": "These results are calculated by density functional theory, in the hybrid HSE06 unless a key names another functional. The film is modelled by 6 periodic cells, with no surface, which were chosen from 8 for a low energy and a wide gap. First the learned potential PET-MAD-S 1.6 quenched them from the melt at about 50 K/ps, with springs to keep hot anions from pairing. r²SCAN then aged each by keeping whichever of over 100 local disturbances lowered it, and r²SCAN+rVV10 relaxed it to zero stress. Plain r²SCAN then relaxed its atoms once more. Each site is a random Ga atom of a cell. The film only relaxes about the defect, and isn't melted or annealed with it, so an impurity that was there during growth may be bonded otherwise. Our plane-wave PAW DFT code relaxed each charge at fixed volume and spin, first in r²SCAN (500 eV) from distorted starts and from the neighbouring charges' structures, and then in HSE06 (450 eV) from the best of those, at the k-point (¼, ¼, ¼), with Γ too for the band edges. Spin–orbit coupling and zero-point motion are left out. Charged cells have Kumagai and Oba's correction, and vertical levels that of Gake et al., both in our own code, with the film's dielectric constants from perturbation theory in r²SCAN, at Γ in one to three of its cells.", "known_error": "In our tests, mostly on vacancies, H and main-group guests in oxides and nitrides, a site's thermodynamic level in HSE06 moved by 0.05 eV in VASP at the same structures (root mean square), by 0.2 in a cell four times as large, and by 0.2 with 60% more starts, which moved a mean of six sites by 0.1. Most hardly moved, and a few by 1 eV or more. Those starts moved HSE06's vertical levels by 0.4 eV, and formation energies in both HSE06 and r²SCAN by 0.2, apart from two sites in Si₃N₄. Where we compared them, HSE06's gaps of such cells lay from about 1.5 eV under measured ones (SiO₂ and AlN) to about 1 over (Nb₂O₅), so whether a level near an edge is in a real film's gap isn't settled.", "check_against_measurements": "In HSE06, eleven vertical levels in amorphous oxides were 0.9 eV from measured absorption, photoemission and detrapping energies (root mean square), which misses our bar of 0.6, though an absorption also has the attraction that these leave out. The error in a change was 1.2 eV, against 2.1 for predicting none. HSE06's thermodynamic levels in two silicate glasses failed against redox potentials in melts: under 80% of pairs were in order, and changes were worse than predicting none. A melt compensates each charge and these cells don't, and the errors follow the defect's charge, by about 1 eV for each unit.", "definitions": "A level is the Fermi level at which two relaxed charges are equal in energy, whatever barrier lies between them. A vertical level keeps the atoms of its first charge, and has no attraction between electron and hole. Each method's edges are its own highest filled and lowest empty levels of the same cell with nothing added. They can be tail states, and they and the film's own traps can lie on the miscoordinated atoms that a fast quench leaves. U is the level at which a charge gains an electron less that at which it loses one. It is given only at sites where every carrier is on or beside the defect, and the spin on the Si changes in both steps with no bond between anions made or broken, so its mean needn't be the difference of the mean levels. A carrier counts as spread if under about half of it lies in a sphere of 15 atoms' volume. So small a cell can't hold a shallow, hydrogen-like state. A state with no unpaired electron is spin-restricted. Each method has its own state of each charge, which is the lowest that it found, except that one with a spread carrier has to be 0.7 eV lower to count, and one with a carrier trapped elsewhere 0.5 eV. Charges that weren't tried can be lower, as the film itself can trap further carriers. A bond is any contact within 0.45 Å of the covalent radii's sum that no third atom bridges at over 80°. Formation energies have the Fermi level at the method's own valence edge, and exchange atoms with Si and α-Ga. They leave out what the glass itself gained, where undoing the defect shows a gain. If the Si held all the change, its formal valence would be the charge plus 3. An atom's spin or share is that in its Voronoi cell.", "charges_tried": ["+1", "0", "−1"], "site": "5 of 6", "place_angstrom": [6.02, 7.25, 0.77], "bonds_of_the_Ga_that_was_there_in_r2scan": "O at 1.90, O at 1.92, O at 1.94, O at 2.01, O at 2.02, O at 2.07 Å", "the_host_cells_atoms_by_number_of_bonds_in_r2scan": {"Ga": {"4": 17, "5": 22, "6": 3}, "O": {"2": 1, "3": 54, "4": 8}}, "structure_before_relaxing_made_from_the_r2scan_host": {"lattice_angstrom": [[10.882, 0.037, -0.084], [0.038, 10.499, -0.013], [-0.081, -0.012, 10.532]], "positions_angstrom": {"Ga1": [6.39, 2.27, 8.42], "Ga2": [7.03, 3.82, 4.78], "Ga3": [2.25, 4.35, 4.91], "Ga4": [0.13, 8.71, 8.74], "Ga5": [3.5, 2.39, 10.21], "Ga6": [4.71, 9.32, 2.86], "Ga7": [4.74, 5.57, 3.38], "Ga8": [6.81, 8.85, 5.44], "Ga9": [7.49, 9.39, 2.06], "Ga10": [9.65, 9.71, 4.56], "Ga11": [5.75, 0.45, 0.28], "Ga12": [3.3, 2.16, 6.96], "Ga13": [8.71, 1.4, 6.09], "Ga14": [9.72, 4.22, 1.78], "Ga15": [6.18, 3.78, 1.15], "Ga16": [8.01, 6.52, 3.33], "Ga17": [10.08, 4.19, 5.67], "Ga18": [5.25, 7.58, 8.38], "Ga19": [0.63, 6.13, 3.08], "Ga20": [3.73, 9.44, 6.24], "Ga21": [4.33, 2.37, 3.46], "Ga22": [3.18, 7.29, 1.44], "Ga23": [5.77, 1.2, 5.47], "Ga24": [9.52, 2.74, 8.77], "Ga25": [3.07, 5.84, 9.56], "Ga26": [4.87, 4.76, 6.8], "Ga27": [2.9, 10.19, 8.76], "Ga28": [0.58, 1.2, -0.06], "Ga29": [8.49, 0.08, 9.2], "Ga30": [8.65, 1.69, 1.49], "Ga31": [2.4, 0.4, 1.94], "Ga32": [0.32, 1.85, 3.88], "Ga33": [8.45, 7.88, 9.49], "Ga34": [7.88, 5.08, 9.71], "Ga35": [0.38, 5.89, -0.16], "Ga36": [10.35, 8.97, 1.28], "Ga37": [7.83, 6.4, 6.58], "Ga38": [0.29, 7.05, 6.09], "Ga39": [1.63, 9.01, 3.83], "Ga40": [1.24, 3.59, 8.26], "Ga41": [2.48, 4.13, 1.76], "O42": [3.3, 8.77, 4.62], "O43": [4.2, 0.75, 2.54], "O44": [6.68, 0.57, 9.2], "O45": [1.09, 10.23, 9.18], "O46": [3.31, 4.25, 0.1], "O47": [1.93, 6.86, 0.17], "O48": [5.47, 10.03, 6.07], "O49": [6.59, 7.87, 9.62], "O50": [7.78, 3.4, 8.97], "O51": [6.71, 4.86, 6.34], "O52": [6.95, 1.89, 6.66], "O53": [4.81, 3.92, 2.36], "O54": [4.06, 1.87, 5.28], "O55": [8.02, 7.46, 4.92], "O56": [10.19, 2.4, 2.28], "O57": [9.59, 5.05, 0.06], "O58": [0.23, 2.86, 9.76], "O59": [0.67, 10.34, 1.18], "O60": [6.36, 7.61, 6.83], "O61": [7.96, 3.42, 1.56], "O62": [9.43, 1.32, -0.16], "O63": [10.18, 0.94, 4.99], "O64": [4.86, 3.08, 7.71], "O65": [0.5, 3.53, 4.64], "O66": [2.97, 9.03, 2.12], "O67": [3.84, 8.72, 7.99], "O68": [7.64, 7.46, 1.82], "O69": [0.21, 8.63, 5.06], "O70": [11.5, 7.93, 2.47], "O71": [10.33, 7.66, 10.18], "O72": [4.34, 5.92, 8.11], "O73": [3.88, 0.43, 10.1], "O74": [8.68, 3.15, 5.12], "O75": [9.2, 9.07, 8.25], "O76": [1.01, 7.71, 7.57], "O77": [4.12, 4.98, 5.07], "O78": [0.69, 4.83, 1.65], "O79": [2.37, 3.75, 6.66], "O80": [9.24, 1.18, 7.84], "O81": [6.21, 2.33, 4.04], "O82": [9.22, -0.9, 2.78], "O83": [6.7, 5.23, 3.6], "O84": [2.81, 5.82, 2.65], "O85": [6.5, 5.37, 0.25], "O86": [10.45, 3.56, 7.34], "O87": [1.27, 6.02, 4.84], "O88": [5.7, 9.27, 1.15], "O89": [4.94, 7.18, 2.47], "O90": [2.6, 3.2, 3.38], "O91": [2.5, 2.25, 8.68], "O92": [1.51, 0.41, 3.61], "O93": [8.66, 9.34, 0.27], "O94": [6.35, 9.35, 3.68], "O95": [9.68, 5.94, 6.08], "O96": [2.8, 0.35, 7.02], "O97": [7.14, 0.73, 1.64], "O98": [4.34, 7.11, -0.1], "O99": [8.36, 6.29, 8.43], "O100": [9.62, 5.59, 3.08], "O101": [5.41, 2.44, 10.53], "O102": [2.17, 1.97, 0.94], "O103": [1.34, 5.28, 8.9], "O104": [8.18, 10.11, 5.59], "Si105": [6.02, 7.25, 0.77]}}, "gap_in_hse06_ev": 3.75, "gap_in_r2scan_ev": 2.52, "levels": [{"charges": "+1/0", "above_valence_edge_in_hse06_ev": null, "below_conduction_edge_in_hse06_ev": null, "notes_on_hse06": ["Here there is no value, as a carrier is spread over the cell at charge 0."]}, {"charges": "0/−1", "above_valence_edge_in_hse06_ev": null, "below_conduction_edge_in_hse06_ev": null, "notes_on_hse06": ["Here there is no value, as a carrier is spread over the cell at charge 0 and −1."]}], "states_in_hse06": [{"charge": "+1", "unpaired_electrons": 0, "lowest_of_the_charges_tried_at_fermi_levels": "throughout the gap", "formation_energy_in_r2scan_ev": -4.13, "correction_included_in_hse06_ev": 0.12, "bonds_of_the_added_Si": "O at 1.73, O at 1.74, O at 1.75, O at 1.77, O at 1.83, O at 2.07 Å", "unpaired_electrons_tried_in_either_method": [0], "starts": {"HSE06": 1, "r²SCAN": 7}, "largest_force_ev_per_angstrom": 0.02, "relaxed_positions_of_atoms_that_moved_over_0.15_angstrom": {"Ga6": [4.83, 9.53, 2.67], "Ga9": [7.53, 9.33, 1.91], "Ga10": [9.51, 9.62, 4.54], "Ga39": [1.53, 9.01, 3.96], "O42": [3.03, 8.54, 4.83], "O48": [5.33, 9.97, 5.83], "O49": [6.62, 7.72, 9.74], "O63": [10.04, 0.88, 4.87], "O66": [3.11, 9.05, 2.16], "O68": [7.51, 7.36, 1.64], "O69": [0.06, 8.57, 5.08], "O82": [9.19, -1.13, 2.75], "O88": [5.76, 9.19, 1.01], "O89": [5.1, 6.99, 2.19], "O94": [6.38, 9.23, 3.54], "O98": [4.5, 7.12, -0.12]}}, {"charge": "0", "unpaired_electrons": 1, "carriers": "some spread over the cell", "bonds_of_the_added_Si": "O at 1.73, O at 1.74, O at 1.76, O at 1.77, O at 1.84, O at 2.02 Å", "atoms_with_most_spin": [{"atom": "Ga37", "spin": 0.02, "from_the_added_atom_angstrom": 5.1, "bonds": "O at 1.91, O at 1.92, O at 1.94, O at 1.96, O at 2.01 Å"}], "unpaired_electrons_tried_in_either_method": [1], "starts": {"HSE06": 2, "r²SCAN": 10}, "largest_force_ev_per_angstrom": 0.006, "relaxed_positions_of_atoms_that_moved_over_0.15_angstrom": {"Ga6": [4.83, 9.51, 2.68], "O42": [3.07, 8.56, 4.8], "O48": [5.35, 9.98, 5.86], "O49": [6.63, 7.72, 9.74], "O63": [10.07, 0.88, 4.89], "O68": [7.51, 7.37, 1.65], "O82": [9.2, -1.1, 2.76], "O88": [5.76, 9.18, 1.02], "O89": [5.1, 7.0, 2.2], "O94": [6.38, 9.24, 3.55], "O98": [4.5, 7.13, -0.11]}}, {"charge": "−1", "unpaired_electrons": 0, "carriers": "some spread over the cell", "bonds_of_the_added_Si": "O at 1.73, O at 1.75, O at 1.78, O at 1.78, O at 1.91, O at 1.91 Å", "other_minima": [{"uncorrected_energy_over_this_in_hse06_ev": 0.27, "unpaired_electrons": 0}, {"uncorrected_energy_over_this_in_hse06_ev": 0.94, "unpaired_electrons": 2}], "unpaired_electrons_tried_in_either_method": [0, 2], "starts": {"HSE06": 4, "r²SCAN": 17}, "largest_force_ev_per_angstrom": 0.02, "relaxed_positions_of_atoms_that_moved_over_0.15_angstrom": {"O49": [6.6, 7.76, 9.77], "O68": [7.49, 7.41, 1.7], "O89": [5.06, 7.04, 2.27]}}]}